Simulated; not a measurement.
{"formula": "Pd15InBi4", "space_group": "P4/mmm", "property": "plasma frequency and Fermi velocity", "method": {"name": "r²SCAN", "program": "The DFT code and BoltzTraP2 26.3.1", "known_error": "In our tests on 28 metals, its plasma frequencies missed the measured ones by 13% in the median and were mostly too high, most of all in the magnets Fe and FeSn, at 1.7 and 2.6 times the measured."}, "notes": ["BoltzTraP2 interpolated the bands from 1056 irreducible k-points. The sums over the Fermi surface are at 300 K, without spin–orbit coupling. The plasma frequency is Drude's, unscreened. All electrons are taken to have one mean free path λ, which isn't calculated. Correlations that make electrons heavier are left out."], "structure": {"cell": {"a": 4.09, "c": 20.296}, "sites": [["Pd", "1a", 0, 0, 0], ["Pd", "2e", 0, 0.5, 0.5], ["Pd", "2g", 0, 0, 0.1994], ["Pd", "2g", 0, 0, 0.3993], ["Pd", "4i", 0, 0.5, 0.096], ["Pd", "4i", 0, 0.5, 0.2982], ["In", "1c", 0.5, 0.5, 0], ["Bi", "2h", 0.5, 0.5, 0.194], ["Bi", "2h", 0.5, 0.5, 0.3983]], "relaxed_in": "r²SCAN", "starting_structure": "a calculated one from the Alexandria database"}, "values": {"plasma_frequency_eV": 3.13, "rms_fermi_velocity_1e5_m_per_s": 3.19, "resistivity_times_mean_free_path_1e-16_ohm_m2": 18.6, "lowest_plasma_frequency_eV": 2.3, "highest_plasma_frequency_eV": 3.47, "resistivity_times_mean_free_path_along_best_axis_1e-16_ohm_m2": 15.1, "resistivity_times_mean_free_path_along_worst_axis_1e-16_ohm_m2": 34.6}, "ground_state": {"method": "r²SCAN", "program": "dft", "energy_above_hull_meV_per_atom": 16, "magnetic_order": "none"}, "notes_on_the_results": {"notes": ["The plasma frequency is 3.47 eV in the ab plane and 2.30 along c, with a root mean square of 3.13. On their own k-mesh, these sums have 0.62 states per eV and atom at the Fermi level.", "The resistivity times λ is 15.1 × 10⁻¹⁶ Ω m² in the ab plane and 34.6 along c, with a harmonic mean of 18.6."]}, "run_times": {"this_property": ["r²SCAN single point with band energies, 10 runs (20 atoms, 128 k-points): from 16 s (bands at 40 k-points) to 2.4 min (bands at 320 k-points) on 16 vCPUs (Intel Xeon), summing to 12 min.", "BoltzTraP2, band interpolation and Boltzmann transport, 5 runs (20 atoms): from 3 s (11 bands, 40 irreducible k-points) to 10 s (12 bands, 1,056 irreducible k-points) on 4 vCPUs (AMD EPYC), summing to 27 s.", "Together these used 3.3 vCPU-hours."]}}